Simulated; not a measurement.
{"formula": "Y5Au2Sb", "space_group": "I4/mcm", "property": "optical response and colour of a metal", "method": {"name": "r²SCAN", "program": "dft", "known_error": "In our tests on 21 metals, its reflectance near 633 nm missed the measured one by 4 percentage points in the median, but by 19 to 28 in copper, TiN and AuAl₂, and in an earlier test by 38 in VN."}, "notes": ["The spectrum is that of independent particles, without local fields or spin–orbit coupling. The free electrons' damping isn't calculated, but taken as 0.1 eV. The transitions between bands are smeared by 0.1 eV, and their lifetimes, which would smooth peaks and dips, are left out.", "A reflectance is a flat surface's at normal incidence, and the colour is that of its mirror reflection in daylight. They and ε are means over polarisations. The film is free-standing and has that mean ε, and the sunlight is AM1.5G. The sphere is far smaller than the wavelength, and a value for a range is a mean over photon energy.", "r²SCAN puts the filled d bands of Au too high, so any transitions from them begin too low, in a true metal by some tenths of an eV.", "The lowest plasmon is taken as the first energy at which ε₁ rises through zero with an ε₂ under 2, or under 5 if that zero is sharp. The strongest peak of energy loss can lie far higher. Over 8 eV ε₁ often grazes zero, so the plasmon can be many eV wide, and another zero could have counted. Its energy hasn't been tested against measurement."], "values": {"unscreened_plasma_energy_of_free_electrons_eV": 2.11, "least_unscreened_plasma_energy_over_polarisations_eV": 1.92, "polarisation_of_plasmon_and_onset": "along c", "lowest_plasmon_eV": 13.22, "interband_onset_eV": null, "reflectance_percent": {"450 nm": 35, "550 nm": 44, "633 nm": 50, "650 nm": 51}, "permittivity_at_633_nm": {"ε1": -2.7, "ε2": 12}, "interband_ε2": {"0.5 eV": 47, "0.75 eV": 43, "1 eV": 36, "1.25 eV": 27, "1.5 eV": 19, "2 eV": 12, "3 eV": 7.6, "5 eV": 6.9}, "plasmonic_quality_−ε1/ε2_at_633_nm": 0.22, "colour_CIELAB": {"L*": 73, "a*": 1, "b*": 10, "C*": 10}, "sunlight_absorbed_by_an_opaque_piece_percent": 47, "daylight_through_a_10_nm_film_percent": 40, "width_of_hyperbolic_range_eV": 0.0, "absorption_of_a_small_sphere_in_water_um2_per_um3": {"400 to 700 nm": 24, "700 to 1350 nm": 6.6}, "mean_interband_ε2_from_800_to_2500_nm": 34}, "structure": {"cell": {"a": 8.073, "c": 13.053}, "sites": [["Y", "4c", 0, 0, 0], ["Y", "16l", 0.1561, 0.6561, 0.1417], ["Au", "8h", 0.3632, 0.8632, 0], ["Sb", "4a", 0, 0, 0.25]], "relaxed_in": "r²SCAN", "starting_structure": "a calculated one, made by putting other elements into a structure from the Materials Project or the Crystallography Open Database and relaxing it with the learned potential PET-OMat"}, "ground_state": {"method": "r²SCAN", "program": "dft", "energy_above_hull_meV_per_atom": 7, "magnetic_order": "none"}, "notes_on_the_results": {"notes": ["The free electrons' plasma energy is 2.11 eV (1.9 across c and 2.4 along c). The plasmon is given for light polarised along c, where the crystal conducts best. That polarisation's ε₁ first rises through zero at 2.85 eV, but with an ε₂ of 5.4 that is too damped to count as a plasmon. The lowest zero that is sharp, or has little loss, is the plasmon at 13.22 eV.", "Up to 8 eV, the mean ε₂ of the transitions between bands has local peaks of 9.4 at 3.6 eV and 8.4 at 5.9 eV. For light polarised along c, the ε₂ of the transitions between bands is already over 1 at 0.3 eV, the lowest energy that is looked at, so no onset is given. A clear window, in which it stays under 1 just above the plasmon, is looked for only where the plasmon lies under 5 eV.", "At 633 nm, by axis, ε is −1.5 + 11i across c and −5.2 + 16i along c. Depending on the polarisation, it reflects 46% across c and 57% along c, a contrast of 11 points.", "Between 0.5 and 5 eV, a small sphere of it in water absorbs with its most prominent peak at 2.71 eV, where its cross-section for each volume is 32 μm² per μm³ and ε is −1.7 + 5.6i for the polarisation that absorbs most. By 5 eV that cross-section has risen further, to 61. The sphere's plasmon needs ε₁ near −3.5 and a small ε₂.", "From 2.19 eV to 2.85 eV, ε₁ is negative for one polarisation and positive for another, and that is the widest of several such stretches. But to count as hyperbolic it has to be larger in size than ε₂ in both, and no such range is 0.05 eV wide. Within that stretch it comes nearest at 2.56 eV, where ε is 2.3 + 8.7i across c and −3.8 + 7.2i along c."]}, "run_times": {"this_property": ["r²SCAN single point with independent-particle optics (16 atoms, 144 k-points, 36-point k-mesh for the optics, 276 bands, k·p interpolation between the k-points): 2.9 min on 4 vCPUs (Intel Xeon)."]}}